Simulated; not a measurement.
{"material": "amorphous Ge₁₈Se₈₂", "nominal_atomic_percent": {"Ge": 18.0, "Se": 82.0}, "how_its_cells_were_made": "A learned potential (a NEP) cooled 6 melts of about 100 atoms (starting temperature 1200 K) at 0.7 K/ps, under 0.3 GPa, and another, PET-MAD, annealed them. VASP, in r²SCAN+rVV10 without spin, then relaxed each glass's atoms and volume at 0 K. The melts were cooled under a load, which was chosen to bring six trial glasses near their measured densities. So fast a quench leaves more disorder than a real glass has, and the composition may really crystallise or unmix.", "cell": "Number 1 of 6. One cell's values scatter about the glass's.", "atoms_in_the_cell": {"Ge": 18, "Se": 82}, "structure": {"method": "A learned potential's quench, last relaxed in r²SCAN+rVV10 by our DFT code.", "cubic_cell_side_angstrom": 14.55, "positions_angstrom": {"Ge": [[2.99, 0.63, 6.31], [2.41, 11.8, 4.87], [5.99, 1.36, 6.43], [12.96, 5.97, 9.34], [1.28, 8.77, 3.36], [1.77, 1.61, 12.46], [1.82, 5.22, 1.81], [8.02, 10.85, 9.2], [1.52, 4.88, 10.9], [9.18, 6.07, 3.77], [6.41, 8.72, 3.48], [7.56, 13.86, 8.96], [11.74, 13.62, 4.56], [3.64, 7.58, 10.69], [12.1, 14.41, 14.51], [10.47, 11.55, 13.09], [11.86, 5.85, 6.02], [8.5, 10.02, 1.06]], "Se": [[4.99, 9.27, 5.29], [3.61, 4.13, 10.02], [2.27, 11.91, 11.9], [8.11, 9.61, 11.25], [7.98, 14.05, 3.81], [6.8, 0.67, 10.75], [1.6, 7.07, 11.82], [11.48, 10.6, 6.44], [2.35, 6.65, 3.67], [11.23, 4.9, 8.12], [4.8, 11.62, 5.02], [0.38, 4.76, 8.86], [8.91, 2.94, 12.52], [9.84, 1.24, 11.22], [5.29, 5.4, 1.25], [14.32, 14.3, 9.95], [8.56, 9.44, 7.35], [1.03, 10.89, 10.16], [1.95, 2.77, 6.2], [10.23, 4.77, 0.17], [2.96, 8.1, 8.44], [1.46, 13.39, 6.39], [10.05, 0.65, 3.97], [13.24, 8.08, 8.24], [13.58, 8.69, 2.62], [8.0, 5.89, 8.03], [12.34, 6.02, 11.63], [6.09, 3.58, 5.59], [9.55, 12.65, 9.42], [6.87, 0.03, 1.81], [14.09, 7.61, 0.61], [12.97, 1.57, 9.34], [11.83, 4.0, 4.51], [14.1, 5.33, 1.17], [12.27, 12.98, 12.57], [1.92, 0.64, 10.27], [12.9, 12.85, 1.59], [1.29, 9.79, 5.51], [0.85, 0.09, 14.01], [10.0, 0.91, 0.4], [11.68, 11.27, 4.19], [6.11, 4.57, 7.79], [5.64, 1.98, 2.29], [5.49, 8.9, 1.24], [7.07, 11.65, 0.02], [2.17, 2.95, 2.47], [3.28, 5.55, 14.5], [13.66, 1.63, 0.18], [4.84, 9.29, 11.82], [0.44, 3.58, 12.57], [8.76, 4.65, 10.87], [1.69, 12.19, 2.63], [8.13, 0.6, 7.07], [6.56, 3.55, 0.71], [11.12, 2.81, 1.32], [10.77, 10.31, 0.56], [6.84, 6.41, 3.94], [11.92, 14.06, 6.88], [2.61, 10.15, 1.92], [5.05, 5.7, 11.01], [7.48, 7.98, 0.36], [3.97, 2.16, 13.16], [13.95, 6.98, 6.29], [4.69, 14.52, 13.56], [6.79, 7.94, 7.65], [9.47, 3.9, 4.71], [13.03, 12.05, 7.41], [3.1, 10.13, 13.16], [8.6, 12.97, 13.33], [2.76, 10.42, 8.64], [10.04, 6.51, 11.54], [0.66, 2.68, 4.25], [13.61, 14.35, 3.27], [12.02, 2.3, 11.31], [8.37, 10.03, 3.45], [4.41, 1.04, 8.19], [5.14, 13.62, 11.44], [6.02, 12.07, 8.67], [10.57, 6.39, 1.83], [10.43, 9.87, 11.35], [4.71, 0.22, 4.72], [10.4, 7.55, 5.17]]}}, "density": {"method": "The volume that VASP's r²SCAN+rVV10 gave after the learned potential's quench.", "known_error": "It was about 4% under the measured density in 32 chalcogenide glasses and films.", "g_per_cm3": 4.2}, "thermal_conductivity": {"method": "Calculated by the harmonic theory of Allen and Feldman, in r²SCAN+rVV10 without spin, by our plane-wave PAW DFT code. That relaxed the cell's atoms again at its volume, to 0.003 eV/Å, and found its force constants by perturbation theory, at 300 eV and Γ. They were interpolated to 4×4×4 wavevectors, with the long-ranged forces of the Born charges. A mode's diffusivity sums its couplings to the others by the heat flux, and we gave that sum's delta function a Gaussian's standard deviation of 0.38 meV, which is four spacings of the lower half of the modes. The modes have Bose–Einstein statistics, and the structure is frozen at every temperature. Anharmonicity, the long free paths of sound waves, any electrons' heat and a film's interfaces are left out.", "known_error": "It usually reads low, and it failed its check on changes. For about 35 chalcogenide glasses and films at room temperature, it gave a median of about 0.75 of the measured value, and 0.6 to 1.15 for eight in ten. Most bulk selenides read about 0.7, as did Ge₂Sb₂Te₅, the best-measured film, while one laboratory's films and two Te-rich glasses mostly read high. It followed the changes among bulk Ge–Ga–Se glasses, but among like tellurides it did worse than assuming none. Other temperatures are unchecked, and many such glasses soften or crystallise below 600 K.", "at_300_k_w_per_m_k": 0.132, "along_x_y_and_z_at_300_k_w_per_m_k": [0.116, 0.155, 0.125], "by_temperature_w_per_m_k": {"100 K": 0.12, "150 K": 0.126, "200 K": 0.129, "250 K": 0.131, "300 K": 0.132, "400 K": 0.133, "500 K": 0.133, "600 K": 0.133}}, "dielectric_response": {"method": "Perturbation theory in r²SCAN+rVV10 by our DFT code, on one shifted k-point, with the ions' part from the harmonic modes at Γ. One soft mode can dominate that part in a cell.", "known_error": "These weren't checked against measurements, and defect levels in a quenched cell's gap can inflate them. In 99 chalcogenide cells the electronic constant was a median 6% above that of a method in VASP, and the static one 9%.", "electronic_dielectric_constant": 6.63, "static_dielectric_constant": 8.16, "mean_born_charges_e": {"Ge": 2.36, "Se": -0.52}}, "run_times": ["r²SCAN+rVV10 relaxation, perturbation theory with a field and Allen–Feldman sums in our DFT code (100 atoms): 1,178 s on 16 vCPUs (AMD EPYC)."]}